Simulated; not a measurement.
{"material": "amorphous Ta₅₀Ti₃₀Pb₂₀ oxide", "nominal_atomic_percent": {"O": 67.21, "Pb": 6.56, "Ta": 16.39, "Ti": 9.84}, "how_its_cells_were_made": "The learned potential PET-MAD-S 1.6 cooled 6 melts of about 98 atoms (starting temperature 4000 to 4400 K) at 87 to 97 K/ps, with its pressure corrected to DFT's, to 45% of their starting temperature, and then to 300 K in a few ps. VASP, in r²SCAN+rVV10 without spin, then relaxed each glass's atoms and volume at 0 K. Springs kept the hot anions from pairing. So fast a quench leaves more disorder than a real glass has, and the composition may really crystallise or unmix.", "cell": "Number 2 of 6. One cell's values scatter about the glass's.", "atoms_in_the_cell": {"O": 66, "Pb": 6, "Ta": 16, "Ti": 10}, "structure": {"method": "A learned potential's quench, last relaxed in r²SCAN+rVV10 by our DFT code.", "cubic_cell_side_angstrom": 11.007, "positions_angstrom": {"O": [[2.98, 10.62, 5.92], [10.77, 4.98, 9.18], [3.67, 1.63, 7.29], [8.48, 6.46, 6.11], [7.85, 1.1, 1.34], [9.12, 7.81, 3.95], [3.57, 7.56, 7.06], [9.24, 10.63, 3.43], [6.16, 6.79, 7.58], [6.74, 4.77, 4.28], [6.35, 7.07, 3.61], [2.37, 0.45, 9.51], [8.28, 6.06, 9.38], [0.48, 0.94, 1.76], [1.06, 3.24, 0.08], [8.42, 10.58, 8.54], [4.93, 0.22, 9.81], [9.09, 7.32, 1.18], [6.73, 4.28, 10.42], [9.36, 10.0, 0.68], [4.63, 9.0, 4.96], [9.33, 5.1, 3.78], [7.32, 9.35, 2.35], [5.21, 4.02, 8.0], [2.48, 5.37, 10.64], [2.23, 10.07, 0.64], [0.88, 8.28, 5.76], [2.49, 5.05, 8.07], [0.51, 9.07, 10.17], [2.44, 7.42, 1.36], [7.78, 2.02, 3.94], [4.65, 8.75, 2.05], [5.38, 2.28, 0.4], [3.01, 10.78, 3.08], [3.39, 3.08, 9.53], [5.01, 9.71, 7.53], [4.88, 5.79, 1.46], [10.4, 3.2, 2.14], [0.19, 9.18, 2.21], [9.62, 2.15, 7.58], [1.98, 9.63, 7.87], [1.68, 4.45, 2.74], [10.3, 2.52, 4.71], [3.0, 1.78, 1.22], [2.19, 2.17, 3.57], [1.38, 2.68, 8.14], [6.45, 8.92, 9.32], [7.79, 4.46, 7.57], [10.05, 7.4, 7.87], [0.64, 0.89, 6.49], [4.26, 3.92, 5.69], [10.48, 4.55, 6.62], [2.48, 8.3, 3.87], [1.84, 3.54, 5.81], [4.69, 1.24, 4.79], [3.52, 8.2, 9.94], [6.37, 0.6, 6.94], [7.85, 3.71, 1.79], [7.19, 1.38, 9.6], [9.01, 2.81, 10.37], [5.1, 6.39, 9.76], [5.59, 0.44, 2.41], [10.66, 0.62, 10.04], [6.59, 10.33, 4.56], [4.46, 3.39, 3.13], [3.68, 5.72, 3.97]], "Pb": [[8.82, 8.39, 9.8], [6.55, 3.01, 5.96], [9.44, 5.06, 0.36], [0.91, 6.79, 3.13], [9.75, 8.81, 6.15], [0.53, 0.24, 4.04]], "Ta": [[7.54, 0.37, 3.05], [0.18, 10.48, 0.57], [3.82, 1.6, 10.53], [2.13, 0.55, 7.52], [9.17, 1.31, 9.14], [3.71, 6.58, 0.18], [6.38, 10.72, 8.67], [1.42, 4.15, 9.44], [9.2, 8.78, 2.28], [7.25, 2.63, 0.3], [3.4, 3.57, 7.35], [2.86, 3.9, 4.2], [9.4, 5.64, 7.74], [2.7, 8.69, 5.86], [6.46, 5.22, 8.8], [4.08, 1.33, 2.98]], "Ti": [[1.16, 2.77, 1.84], [8.03, 6.21, 4.43], [2.89, 9.12, 2.22], [5.0, 7.89, 8.33], [5.26, 5.35, 3.22], [9.07, 3.36, 3.32], [2.21, 9.47, 9.76], [5.81, 8.81, 3.47], [10.98, 2.82, 6.33], [5.15, 10.72, 5.79]]}}, "density": {"method": "The volume that VASP's r²SCAN+rVV10 gave after the learned potential's quench.", "known_error": "It was 4% from the measured density (root mean square) in 45 oxide glasses and dense films.", "g_per_cm3": 7.06}, "thermal_conductivity": {"method": "Calculated by the harmonic theory of Allen and Feldman, in r²SCAN+rVV10 without spin, by our plane-wave PAW DFT code. That relaxed the cell's atoms again at its volume, to 0.003 eV/Å, and found its force constants by perturbation theory, at 500 eV and Γ. They were interpolated to 4×4×4 wavevectors, with the long-ranged forces of the Born charges. A mode's diffusivity sums its couplings to the others by the heat flux, and we gave that sum's delta function a Gaussian's standard deviation of 1.1 meV, which is four spacings of the lower half of the modes. The modes have Bose–Einstein statistics, and the structure is frozen at every temperature. Anharmonicity, the long free paths of sound waves, any electrons' heat and a film's interfaces are left out.", "known_error": "It usually reads low, and it failed its check on films. For about 55 bulk oxide glasses at room temperature, it gave a median 0.8 of the measured value, and 0.65 to 1.1 for eight in ten. About a quarter of those were measured as diffusivities, which we multiplied by our own heat capacities. For 19 oxide and nitride films the median was 0.8 too, but that range was 0.5 to 1.6, and it predicted the changes between one laboratory's films no better than assuming none. In–Zn and In–Ga–Zn oxides read 0.45 to 0.75, and no oxide of Hf or Zr could be checked. Other temperatures are nearly unchecked, and the cold values can be much lower still, as Si₃N₄'s was at 100 K.", "at_300_k_w_per_m_k": 0.673, "along_x_y_and_z_at_300_k_w_per_m_k": [0.655, 0.632, 0.731], "by_temperature_w_per_m_k": {"100 K": 0.324, "150 K": 0.454, "200 K": 0.551, "250 K": 0.622, "300 K": 0.673, "400 K": 0.738, "500 K": 0.775, "600 K": 0.798}}, "dielectric_response": {"method": "Perturbation theory in r²SCAN+rVV10 by our DFT code, on a shifted 2×2×2 mesh, with the ions' part from the harmonic modes at Γ. One soft mode can dominate that part in a cell.", "known_error": "These weren't themselves checked against measurements. In 356 oxide cells both constants were a median 2% above those of a method in VASP, whose static constant erred by about 25% against measured oxides. That one was 1.6 to 1.8 times too high for five of nine films with much La or Zr, and only 0.4 to 0.6 of the four highest measured constants, those of Nb₂O₅, SrTa₂O₆, LaLuO₃ and a bismuth borate.", "electronic_dielectric_constant": 4.85, "static_dielectric_constant": 27.4, "mean_born_charges_e": {"O": -2.61, "Pb": 3.45, "Ta": 6.22, "Ti": 5.19}}, "run_times": ["r²SCAN+rVV10 relaxation, perturbation theory with a field and Allen–Feldman sums in our DFT code (98 atoms): 603 s on 16 vCPUs (AMD EPYC)."]}